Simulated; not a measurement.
{"formula": "HfN", "space_group": "Fm-3m", "property": "sound speeds, the Debye temperature, and rough estimates of the thermal conductivity", "method": {"name": "Christoffel's equation for sound, starting from the crystal as relaxed in revTPSS", "program": "VASP 6.6.1", "run_in": "revTPSS", "by_quantity": ["Debye temperature, longitudinal speed of sound, transverse speed of sound: revTPSS, from the elastic constants"], "in_general": "The elastic constants, from strained cells in the ground state's own method, give the speeds and the Debye temperature. Cahill's model gives the conductivity of a glass, and Slack's formula a rough one for the crystal, with no scattering calculated and the anharmonicity guessed from Poisson's ratio. In our test on 51 measured crystals, with r²SCAN's elastic constants, Slack's was typically off by a factor of 2.6, either way. The ground state's own program gives the stresses. Our own scripts fit the elastic constants to them, and apply the published formulas."}, "structure": {"cell": {"a": 4.522}, "sites": [["Hf", "4a", 0, 0, 0], ["N", "4b", 0.5, 0.5, 0.5]], "relaxed_in": "revTPSS", "starting_structure": "a measured one from the Crystallography Open Database"}, "values": {"longitudinal_sound_speed_of_a_polycrystal_in_km/s": 6.02, "shear_sound_speed_of_a_polycrystal_in_km/s": 3.42, "Debye_mean_of_the_sound_speeds_in_km/s": 3.74, "highest_sound_speed_in_any_direction_in_km/s": 6.78, "lowest_sound_speed_in_any_direction_in_km/s": 2.9, "acoustic_impedance_of_a_polycrystal_in_MRayl": 83.3, "Debye_temperature_from_the_elastic_constants_in_K": 493, "least_lattice_thermal_conductivity_at_300_K_by_Cahill's_model_in_W/(m_K)": 1.18, "lattice_thermal_conductivity_at_300_K_by_Slack's_formula_in_W/(m_K)": null}, "notes_on_the_results": {"notes": ["Sound, from the elastic constants by VASP's revTPSS: in a polycrystal 6.02 km/s lengthwise and 3.42 in shear, from a bulk modulus of 286 GPa, a shear modulus of 162 GPa and a density of 13.83 g/cm³. Its acoustic impedance is 83.3 MRayl.", "The three waves' speeds in km/s are 6.78, 2.90 and 2.90 along a. Over all directions they range from 2.90 to 6.78.", "Debye temperature: 493 K, from a mean speed of 3.74 km/s, which is over the single crystal's directions and weights the slowest waves most.", "Cahill's model gives 1.18 W/(m K) at 300 K for the conductivity that its lattice would have as a glass, which is roughly the least that it could have.", "In revTPSS it is a metal, whose electrons carry and scatter heat, so Slack's estimate is left out."]}, "run_times": {"this_calculation": ["The learned potential PET-OMat, finite-difference Hessian to precondition DFT's relaxation, 2 runs (2 atoms): 1 s each on 4 vCPUs (AMD EPYC).", "VASP, revTPSS relaxation in a fixed cell for the elastic constants, 2 runs (2 atoms, 26×26×26 k-mesh, 1 step): 2.2 to 2.7 min each on 16 vCPUs.", "Together these used 80 vCPU-minutes."]}}